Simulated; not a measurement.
{"formula": "Ca5Ge2P6", "space_group": "Pbam", "property": "band gap under pressure", "method": {"name": "r²SCAN, from cells of slightly less and more volume with the shape and atoms relaxed, at 0 K", "program": "dft", "known_error": "In our tests of r²SCAN on nine mostly stiff crystals without moments, the gap's dE/d ln V was on average 1.0 eV from the measured one and its dE/dP 7 meV per GPa, though a soft crystal's error per GPa can be many times that."}, "caution": "Some of these results are doubtful; see the notes after them.", "structure": {"cell": {"a": 10.996, "b": 13.564, "c": 3.9}, "sites": [["Ca", "2a", 0, 0, 0], ["Ca", "4g", 0.071, 0.2481, 0], ["Ca", "4g", 0.161, 0.5073, 0], ["Ge", "4h", 0.1784, 0.7175, 0.5], ["P", "4g", 0.1821, 0.8263, 0], ["P", "4h", 0.0123, 0.6134, 0.5], ["P", "4h", 0.1587, 0.101, 0.5]], "relaxed_in": "r²SCAN", "starting_structure": "a calculated one from the Alexandria database"}, "values": {"gap_slope_with_pressure_meV_per_GPa": 12.9, "gap_slope_with_log_volume_eV": -0.72, "least_direct_gap_slope_with_log_volume_eV": -0.79, "hydrostatic_bulk_modulus_GPa": 55.7}, "ground_state": {"method": "r²SCAN", "program": "dft", "energy_above_hull_meV_per_atom": 49, "band_gap_eV": 0.1, "magnetic_order": "none"}, "notes_on_the_results": {"notes": ["With 1% less and more volume (steps of 0.01 in ln V), and the shape and atoms relaxed, the pressure changes by +0.57 and −0.54 GPa, which is a bulk modulus of 55.7 GPa. Each 1% of volume changes a by 0.37%, b by 0.32% and c by 0.32%.", "The r²SCAN gap changes by +7 meV when squeezed and by −7 meV when stretched, so dE/d ln V is −0.72 eV and dE/dP is 12.9 meV per GPa.", "The least direct gap changes by +8 meV when squeezed and by −8 meV when stretched, so its dE/d ln V is −0.79 eV and its dE/dP is 14.2 meV per GPa.", "A slope of under 1 eV in the volume is within the method's error, so even its sign is unsure.", "The remaining notes are on the crystal's structure and ground state.", "In r²SCAN, a gap as narrow as this crystal's is often half the real one, or less."]}, "run_times": {"this_property": ["r²SCAN relaxation in a fixed cell, 6 runs (26 atoms, 84 k-points): from 17 s (1 step) to 42 s (6 steps) on 16 vCPUs (AMD EPYC), summing to 3.1 min.", "r²SCAN single point with band energies, 3 runs (26 atoms): from 33 s to 36 s (both of those: 48 k-points, bands at 80 k-points) on 16 vCPUs (AMD EPYC), summing to 1.7 min.", "Together these used 78 vCPU-minutes."]}}